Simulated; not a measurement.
{"formula": "Gd3AlC", "space_group": "Pm-3m", "property": "relaxed structure and formation energy", "method": {"name": "r²SCAN", "program": "dft", "known_error": "On alloys and other crystals with few anions or none in our tests, it missed measured formation enthalpies by 0.05 eV per atom and volumes by 1.5% on average. Its competing phases and elements may have used one too. Put on one zero, their energies agreed within 0.13 meV per atom in nine of ten, but about one magnetic run in fifty ended in another state."}, "notes": ["A learned potential took the relaxation's first steps, and DFT finished it. No distortion of lower symmetry was looked for, except any that an order of spins or orbitals brings, so the crystal may be unstable against one.", "The hull is built from a list of measured and predicted phases of these elements, in the same method. Most of those were relaxed by a learned potential and then loosely by DFT, which in a few left the potential's cell as it was.", "Our list of phases has no other structure of this formula, so none was compared.", "r²SCAN can choose the wrong magnetic order in a metal."], "caution": "Some of these results are doubtful; see the notes after them.", "structure": {"cell": {"a": 4.944}, "sites": [["Gd", "3c", 0, 0.5, 0.5], ["Al", "1a", 0, 0, 0], ["C", "1b", 0.5, 0.5, 0.5]], "relaxed_in": "r²SCAN", "before_relaxation": {"source": "a calculated one from the Materials Project", "space_group": "Pm-3m", "cell": {"a": 4.94}, "sites": [["Gd", "3c", 0, 0.5, 0.5], ["Al", "1a", 0, 0, 0], ["C", "1b", 0.5, 0.5, 0.5]]}}, "values": {"formation_energy_eV_per_atom": -0.393, "energy_above_hull_meV_per_atom": 0, "cohesive_energy_eV_per_atom": 5.05, "band_gap_eV": 0.0, "states_at_fermi_level_per_eV_per_atom": 0.08, "unenhanced_sommerfeld_coefficient_mJ_per_K2_per_mol_of_atoms": 0.19, "density_g_per_cm3": 7.02, "volume_Å3_per_atom": 24.17, "magnetic_order": "antiferromagnetic", "kind_of_order_is_decided_in_this_method": true, "net_moment_μB_per_formula_unit": 0.0, "dimensions_of_bonding": 3, "is_polar": false, "nearest_neighbours_Å": {"Gd–C": 2.47, "Gd–Al": 3.5}, "neighbours": {"Gd": "2 C at 2.47 Å (180° apart), 8 Gd at 3.50 Å and 4 Al at 3.50 Å", "Al": "12 Gd at 3.50 Å [cuboctahedron]", "C": "6 Gd at 2.47 Å [CGd₆ octahedron]"}, "lowest_mixture_of_other_formulas": [{"formula": "Gd2C", "space_group": "R-3m", "share_of_atoms": 0.6, "formation_energy_eV_per_atom": -0.334, "structure_is_from": "the Materials Project"}, {"formula": "Gd3Al2", "space_group": "P4_2/mnm", "share_of_atoms": 0.25, "formation_energy_eV_per_atom": -0.413, "structure_is_by_analogy": true}, {"formula": "GdAl2", "space_group": "Fd-3m", "share_of_atoms": 0.15, "formation_energy_eV_per_atom": -0.568, "structure_is_from": "the Materials Project"}], "energy_above_that_mixture_meV_per_atom": -4}, "notes_on_the_results": {"notes": ["The states at the Fermi level are averaged over about 0.1 eV. Its bands overlap so little that this average may be what gives it most of them, so they and the Sommerfeld coefficient are only rough.", "The formation energy is relative to ferromagnetic hcp Gd, fcc Al and graphite.", "The relaxed crystal is itself among the listed phases, one from the Materials Project, and the Materials Project or the COD lists a sample in its space group.", "In its magnetic order, a distortion strains the crystal by up to 0.3% and shifts atoms by up to 0.05 Å, which is averaged out in the structure that is given.", "It has no gap, as the valence and conduction bands overlap, by at least 0.04 eV."]}, "run_times": {"relaxation_and_ground_state": ["r²SCAN single point, 10 runs (spin-polarised): from 5 s (5 atoms, 5×5×5 k-mesh) to 29 s (10 atoms, 216 k-points, light settings) on 4 vCPUs (AMD EPYC), summing to 2.5 min.", "r²SCAN single point (10 atoms, 432 k-points, spin-polarised): 17 s on 16 vCPUs (AMD EPYC).", "r²SCAN relaxation (5 atoms, 500 k-points, spin-polarised, 4 steps): 16 s on 4 vCPUs (AMD EPYC).", "r²SCAN relaxation (10 atoms, 192 k-points, spin-polarised, 6 steps): 22 s on 16 vCPUs (AMD EPYC).", "r²SCAN single point with band energies, 5 runs (10 atoms, 432 k-points, spin-polarised): from 17 s (bands at 27 k-points) to 56 s (bands at 311 k-points) on 16 vCPUs, summing to 2.5 min.", "Together these used 61 vCPU-minutes."]}}